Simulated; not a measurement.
{"formula": "GaNbO4", "space_group": "P2/c", "property": "relaxed structure and formation energy", "method": {"name": "r²SCAN", "program": "dft", "known_error": "On oxides and halides in our tests, it missed measured formation enthalpies by 0.07 eV per atom and volumes by 1% on average. Its competing phases and elements may have used any of our builds. Put on one zero, their energies agreed within 0.13 meV per atom in nine of ten, but about one magnetic run in fifty ended in another state."}, "notes": ["A learned potential took the relaxation's first steps, and DFT finished it. No distortion of lower symmetry was looked for, except any that an order of spins or orbitals brings, so the crystal may be unstable against one.", "The hull is built from a list of measured and predicted phases of these elements, in the same method. Most of those were relaxed by a learned potential and then loosely by DFT, which in a few left the potential's cell as it was.", "In our tests the cohesive energies of 22 transition metals missed by 0.4 eV per atom on average, and a compound carries its elements' errors in proportion.", "A label such as O1 counts that element's sites, in the structure's order.", "The formation energy is relative to α-Ga, bcc Nb and O₂ molecules.", "In a wide-gap oxide of Ti, V, Nb, Ta, Mo or W, the gap in r²SCAN is typically 0 to 15% below the measured edge of absorption, by our tests."], "values": {"formation_energy_eV_per_atom": -2.566, "energy_above_hull_meV_per_atom": 0, "cohesive_energy_eV_per_atom": 6.0, "band_gap_eV": 3.59, "gap_is_direct": false, "least_direct_gap_eV": 3.72, "density_g_per_cm3": 5.91, "volume_Å3_per_atom": 10.6, "magnetic_order": "none", "dimensions_of_bonding": 3, "is_polar": false, "nearest_neighbours_Å": {"Nb–O": 1.89, "Ga–O": 1.94}, "neighbours": {"Ga": "6 O (2 at 1.94, 2 at 1.97 and 2 at 2.06 Å) [GaO₆ octahedron, angles 80 to 101°]", "Nb": "6 O (2 at 1.89, 2 at 1.97 and 2 at 2.15 Å) [NbO₆ octahedron, uneven bonds, angles 77 to 107°]", "O1": "1 Nb at 1.89 Å and 2 Ga at 1.97 and 2.06 Å", "O2": "1 Ga at 1.94 Å and 2 Nb at 1.97 and 2.15 Å"}, "shortest_distances_of_other_pairs_Å": {"Ga–Ga": 3.09, "Nb–Nb": 3.22, "Ga–Nb": 3.46}, "lowest_mixture_of_other_formulas": [{"formula": "Nb2O5", "space_group": "C2/c", "share_of_atoms": 0.583, "formation_energy_eV_per_atom": -2.889, "structure_is_from": "the Materials Project"}, {"formula": "Ga2O3", "space_group": "C2/m", "share_of_atoms": 0.417, "formation_energy_eV_per_atom": -2.087, "structure_is_from": "the Materials Project"}], "energy_above_that_mixture_meV_per_atom": -11}, "measured": ["Measured on NbGaO4 (C2): volume 12.59 Å³/atom (diffraction)."], "structure": {"cell": {"a": 4.612, "b": 5.575, "c": 4.95, "beta": 90.89}, "sites": [["Ga", "2e", 0, 0.1657, 0.25], ["Nb", "2f", 0.5, 0.6849, 0.25], ["O", "4g", 0.2287, 0.1135, 0.9224], ["O", "4g", 0.2717, 0.3862, 0.4205]], "relaxed_in": "r²SCAN", "before_relaxation": {"source": "a calculated one from the Alexandria database", "space_group": "P2/c", "cell": {"a": 4.672, "b": 5.671, "c": 5.021, "beta": 90.71}, "sites": [["Ga", "2e", 0, 0.166, 0.25], ["Nb", "2f", 0.5, 0.6843, 0.25], ["O", "4g", 0.2283, 0.1137, 0.922], ["O", "4g", 0.2719, 0.3858, 0.4201]]}}, "notes_on_the_results": {"notes": ["Through its 6 O, Ga shares edges with 2 Ga, and corners with 8 Nb. Through its 6 O, Nb shares edges with 2 Nb, and corners with 8 Ga.", "Another structure of this formula, one from the Materials Project in space group C2/m, is level with the crystal, and its volume is about 17% larger.", "The relaxed crystal is itself among the listed phases, one built by analogy with a form of InNbO₄.", "No moments survive from a start with parallel spins.", "The band gap is indirect, from a point near k = (0.38, 0, −0.08) to a point near k = (0.06, 0, −0.44). The least direct gap lies at the zone-boundary point k = (0, 0.5, 0). Here k is in the reciprocal axes of the conventional cell."]}, "run_times": {"relaxation_and_ground_state": ["The learned potential PET-MAD, first guess at the structure, which DFT may not use (12 atoms): 11 s on 4 vCPUs (Intel Xeon).", "r²SCAN single point, 2 runs (12 atoms): 12 s (72 k-points, spin-polarised) and 15 s (300 k-points) on 4 vCPUs (AMD EPYC).", "r²SCAN relaxation (12 atoms, 72 k-points, 7 steps): 14 s on 4 vCPUs (AMD EPYC).", "r²SCAN single point with band energies (12 atoms, 72 k-points, bands at 164 k-points): 6 s on 16 vCPUs (AMD EPYC).", "r²SCAN single point with band energies, 2 runs (12 atoms, 72 k-points): 6 s (bands at 27 k-points) and 9 s (bands at 59 k-points) on 4 vCPUs (AMD EPYC).", "Together these used 6.1 vCPU-minutes."]}}